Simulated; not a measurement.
{"formula": "Sc5SeS5", "space_group": "C2/m", "property": "pair of antisites", "of": {"defect": "S and Se on each other's sites", "charge": 0}, "method": {"name": "r²SCAN supercell, relaxed in a fixed cell", "program": "dft", "known_error": "It wasn't checked against measurement; in our tests larger cells changed it by up to 0.52 eV, and may change it by more where the two atoms aren't neighbours or leave their sites."}, "notes": ["Two nearby atoms of unlike elements, from among S and Se, were exchanged in a supercell of 66 atoms that repeats every 11.1 Å, and all atoms were relaxed in the fixed cell.", "An element's sites are numbered in the order in which the structure lists them."], "values": {"energy_to_exchange_two_nearby_atoms_eV": -0.3}, "structure": {"cell": {"a": 11.686, "b": 5.246, "c": 7.414, "beta": 108.2}, "sites": [["Sc", "2a", 0, 0, 0], ["Sc", "4i", 0.3315, 0, 0.6529], ["Sc", "4i", 0.3368, 0, 0.1813], ["Se", "2b", 0, 0.5, 0], ["S", "2d", 0, 0.5, 0.5], ["S", "4i", 0.1654, 0, 0.3316], ["S", "4i", 0.1722, 0, 0.8412]], "relaxed_in": "r²SCAN", "starting_structure": "a calculated one from the Alexandria database"}, "ground_state": {"method": "r²SCAN", "program": "dft", "energy_above_hull_meV_per_atom": 42, "magnetic_order": "none"}, "notes_on_the_results": {"notes": ["The cheapest pair is S3–Se (3.71 Å), whose exchange takes −0.30 eV. Since that is below zero, the crystal is lower with some atoms exchanged than in this order.", "The mean distance to the atoms that were nearest to each site goes from 2.64 to 2.72 Å with Se on S3's site (5 Sc) and from 2.66 to 2.58 Å with S on Se's site (6 Sc).", "A learned potential (PET-OMat) gave DFT its first guesses, and found no other low minimum by pushing the atoms around this pair, leaving aside any in which it goes back. Also relaxed: S3–Se (3.64 Å), at the same energy; S1–Se (3.71 Å), 0.01 eV higher; S2–Se (3.70 Å), 0.06 eV higher. The relaxation kept any symmetry that the pair has, which may be all that stops its atoms from going back."]}, "run_times": {"this_property": ["The learned potential PET-OMat, relaxations of a supercell with an antisite pair (66 atoms, 4 defect positions): 33 s on 16 vCPUs (AMD EPYC).", "r²SCAN relaxation in a fixed cell, 5 runs (66 atoms, 12 k-points): from 39 s (5 steps) to 46 s (4 steps) on 16 vCPUs (AMD EPYC), summing to 3.5 min.", "r²SCAN single point, 13 runs: from 43 s (11 atoms, 720 k-points) to 3.9 min (66 atoms, 120 k-points) on 16 vCPUs (AMD EPYC), summing to 22 min.", "r²SCAN single point (11 atoms, 72 k-points): 10 s on 4 vCPUs (AMD EPYC).", "Together these used 6.8 vCPU-hours.", "Its runs, timed or not, include those on the perfect crystal."]}}